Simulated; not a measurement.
{"step": "AlH2(N(CH3)3)* → AlH(N(CH3)3)* + H*", "face": "γ-TiAl(110)", "about": "Part of a network of reactions for the thermal atomic layer deposition of TiAl on itself. The slab was cut from the crystal at rev-vdW-DF2's lattice (a = 2.808, c = 4.064 Å), and is 8.4 Å thick, with its lowest 57% of atoms held and Al outermost. Its indices are those of the usual four-atom cell, whose a is √2 times that one. In rev-vdW-DF2 it had the lowest surface energy, by only 1 to 3%, of 8 endings of 5 low-index faces that aren't polar, each in its smallest cell, at chemical potentials midway between those of the film's equilibria with its two neighbouring solids. In rev-vdW-DF2's tests of this slab with Cl, CO and an adatom, a finer k-mesh than the energies' moved an energy of adsorption by up to 0.02 eV (1.3%), a wider cell (where the site was the same) by 0.02 eV (1.4%), and more held layers by 0.09 eV (6.0%), where the percentages are of those energies' mean size. The film is taken to be this form of the crystal, though it may grow in another, or be amorphous. The clean slab has no moment in rev-vdW-DF2, but r²SCAN+rVV10 has a magnetic state that is 5 meV an atom lower, which isn't used.", "method": "Plane-wave PAW DFT in our DFT code. rev-vdW-DF2 made the structures and vibrations, from starts that learned potentials proposed, and r²SCAN+rVV10, optB88-vdW and RPBE are single points on those structures. optB88-vdW is close kin to rev-vdW-DF2, so their agreement shows little, and RPBE has no dispersion, so it binds large fragments too weakly. A star marks what is adsorbed. Each fragment is alone in its cell on a clean face, where a film that grows is crowded and rough. Energies are electronic, with no zero-point energy unless they say so. The slab is Al48Ti36, with its lowest 48 atoms held, in a cell of 1.37 nm² by 27.5 Å, with a dipole correction. Its k-mesh is 2×2 shifted for structures and 3×3 for energies, which are extrapolated from a Gaussian smearing of 0.2 eV. Each energy had a search for lower electronic states. rev-vdW-DF2's also tested for a magnet, and the other methods have spin only where it found one. Wavenumbers are with the slab held still, so by the reduced mass the stretch of a bond to one of its atoms is too low, by up to about half where that atom is much the lighter. Reactants and products are each at their lowest found, and apart, from runs that aren't among those timed here. Atoms count as bonded within 1.22 times the sum of their covalent radii plus 0.1 Å, and hollows of different stacking aren't told apart.", "search": "The learned potential PET-MAD began 18 scans and 40 guesses with the bonds half made, and refined the lowest, which it also tried at 24 other places. Another learned potential climbed from 32 copies of the lowest tops. DFT tried 3 of the lowest paths, and a lower one may exist. Moves between sites and conformers are taken to be faster than the step. One calculator jumped between all these structures, which is the likely cause of any warning on its trajectory's energy.", "known_errors": ["Against 15 barriers of small molecules on Ru, Rh, Ir and NiAl, derived from measurements (three are those of functionals that match molecular beams, one of them RPBE), the mean absolute error was 0.41 eV (46% of the mean size) in rev-vdW-DF2, 0.50 (55%) in r²SCAN+rVV10, 0.35 (39%) in optB88-vdW and 0.16 (18%) in RPBE. On average rev-vdW-DF2 put the 7 from the gas 0.56 eV (77%) too low, the 5 splittings on the surface 0.29 eV (31%) too low and the 3 recombinations 0.28 eV (22%) too high. In rev-vdW-DF2, 29 differences between them of over 0.2 eV (0.87 on average) were 58% off, and 86% had the right sign. So rev-vdW-DF2 missed our pass mark (0.2 eV and 25%, with differences under 50% off and 85% right in sign). RPBE met it. Trends between faces are barely tested. No measured case had a halogen, a precursor or a large ligand, or was on Mo or a silicide.", "In all 26 whole reactions that were checked against tabulated enthalpies (of metal halides, carbonyls and RuO₄), all four methods put the way from the gaseous precursor to the film too far uphill, by a mean 1.6 to 1.9 eV a molecule (47% to 57% of the mean size). Their spread doesn't show this error, and how it's shared among the steps is unknown.", "A random 162 steps were searched again on PET-MAD alone, about three times as hard and from another seed. In rev-vdW-DF2 its top was over 0.1 eV lower (about 14% of a typical barrier) in 24, and that much higher in 11. Only 10 of the lower ones were converged saddles that lead to the products, and those were at most 0.5 eV lower.", "As a test of the program alone, VASP made r²SCAN+rVV10 single points on the same structures for 1099 steps of smaller fragments without spin. Its barriers differed from our DFT code's by a mean 0.004 eV (0.6% of their mean size), and by at most 0.03."], "outcome": "The top is a saddle that was converged on DFT's forces, with a negative curvature along its mode. DFT relaxations from its two sides gave the structures before and after it. Those could stop at 0.05 eV/Å, so either may be a shelf and no true minimum.", "top_above_the_reactants_eV": {"rev-vdW-DF2": 0.16, "r²SCAN+rVV10": 0.18, "optB88-vdW": 0.21, "RPBE": 0.26, "range": "0.10 eV, 49% of their mean size (0.05 eV without RPBE)"}, "reaction_energy_eV": {"rev-vdW-DF2": -0.25, "r²SCAN+rVV10": -0.27, "optB88-vdW": -0.2, "RPBE": -0.17, "range": "0.10 eV, 45% of their mean size (0.07 eV without RPBE)", "signs": "agree"}, "rates": {"about": "By transition-state theory, at kT/h over the highest in free energy of the top and the two sides, with no tunnelling, diffusion or count of equivalent paths. Where two fragments meet, a constant is per site, and is to be multiplied by both coverages. The adsorbate's atoms vibrate harmonically on a rigid slab, with imaginary modes and those under 50 cm⁻¹ raised to that, which understates the entropy of what is loosely bound.", "°C": [200, 300, 400], "forward": {"rev-vdW-DF2_zero_point_change_to_the_top_eV": -0.03, "rev-vdW-DF2_prefactor_over_the_top_at_300_°C_per_s": "5.8e+12", "log10_rate_constant_per_s": {"rev-vdW-DF2": [11.4, 11.7, 11.9], "r²SCAN+rVV10": [11.2, 11.5, 11.7], "optB88-vdW": [10.9, 11.2, 11.5], "RPBE": [10.3, 10.8, 11.1], "range": [1.1, 0.9, 0.8], "range_without_RPBE": [0.5, 0.5, 0.4]}}, "backward": {"rev-vdW-DF2_zero_point_change_to_the_top_eV": -0.03, "rev-vdW-DF2_prefactor_over_the_top_at_300_°C_per_s": "3.8e+12", "log10_rate_constant_per_s": {"rev-vdW-DF2": [8.5, 9.2, 9.7], "r²SCAN+rVV10": [8.0, 8.9, 9.4], "optB88-vdW": [8.5, 9.2, 9.8], "RPBE": [8.3, 9.1, 9.6], "range": [0.5, 0.3, 0.4], "range_without_RPBE": [0.5, 0.3, 0.4]}}}, "in_rev-vdW-DF2": {"apart": {"AlH2(N(CH3)3)*": "Al to 4 Al and 1 Ti; H to 1 Al (×2)", "AlH(N(CH3)3)*": "Al to 4 Al and 1 Ti; H to 1 Al", "H*": "H to 1 Al and 2 Ti"}, "along_the_path": {"before": {"eV_against_the_top_on_the_structures_mesh": -0.01, "parting_Al1–H15_Å": 1.91, "bonded": "Al to 2 Al and 2 Ti; H to 1 Ti; H to 1 Al"}, "top": {"eV_against_the_top_on_the_structures_mesh": 0.0, "parting_Al1–H15_Å": 2.36, "bonded": "Al to 2 Al and 2 Ti; H to 1 Al and 1 Ti; H to 1 Al"}, "after": {"eV_against_the_top_on_the_structures_mesh": -0.41, "parting_Al1–H15_Å": 3.85, "bonded": "Al to 4 Al and 1 Ti; H to 1 Al and 2 Ti; H to 1 Al"}}, "at_the_top": {"bonds_to_the_slab_Å": {"Al1–Al(s)": [2.52, 2.65], "Al1–Ti(s)": [2.62, 2.85], "H15–Al(s)": [1.83], "H15–Ti(s)": [1.88], "H16–Al(s)": [1.74]}, "own_bonds_Å": {"Al1–N6": 2.08, "C2–N6": 1.49, "N6–C7": 1.49, "N6–C11": 1.49, "Al1–H16": 1.82}, "bader_charge_e": -1.21, "bader_charges_e": {"Al1": 0.45, "C2": 0.28, "N6": -1.14, "C7": 0.28, "C11": 0.28}, "work_function_eV": {"clean": 4.29, "with_it": 2.96}, "d_band_centre_of_the_bonded_atoms_when_clean_eV": 1.13, "largest_move_of_a_slab_atom_Å": 0.4, "wavenumbers_cm-1": "27i 48 60 71 135 196 215 247 276 290 306 308 360 412 414 496 645 793 831 973 974 997 1032 1079 1080 1202 1211 1221 1226 1368 1386 1389 1421 1426 1426 1435 1448 1450 1462 2920 2923 2928 3001 3007 3008 3028 3040 3041", "structure_Å": "Al1 0.00 0.00 1.12; C2 -0.33 -1.19 3.75; H3 -0.05 -2.15 3.28; H4 -1.39 -1.00 3.57; H5 -0.14 -1.25 4.83; N6 0.48 -0.10 3.14; C7 0.11 1.20 3.77; H8 -0.96 1.39 3.61; H9 0.33 1.18 4.85; H10 0.69 2.01 3.29; C11 1.92 -0.36 3.39; H12 2.11 -0.41 4.47; H13 2.20 -1.31 2.92; H14 2.52 0.44 2.94; H15 -0.58 2.22 0.57; H16 -1.67 0.37 1.75; Ti(s) 0.10 -1.02 -1.29; Ti(s) 0.05 1.74 -1.13; Al(s) -2.29 0.31 0.12; Al(s) 2.35 0.40 -0.05; Al(s) -2.02 3.18 -0.01"}}, "run_times": ["a search for a fragment's poses with the learned potential PET-MAD (100 atoms): 1,003 s on 16 vCPUs (Intel Xeon).", "a search for a step's saddles with the learned potential PET-MAD (100 atoms): 581 s on 16 vCPUs (AMD EPYC).", "rev-vdW-DF2 search for a saddle and its ends in our DFT code, with the learned potential PET-MAD choosing the steps, 2 runs (100 atoms): 258 to 1,568 s each on 16 vCPUs (AMD EPYC, Intel Xeon).", "rev-vdW-DF2 relaxation of a slab in our DFT code (84 atoms): 24 s on 16 vCPUs (AMD EPYC).", "rev-vdW-DF2 single point on a slab in our DFT code, with a search for lower electronic states, 3 runs (84 to 100 atoms): 22 to 315 s each on 16 vCPUs (AMD EPYC).", "r²SCAN+rVV10 single point on a slab in our DFT code, with a search for lower electronic states, 2 runs (84 to 100 atoms): 122 to 150 s each on 16 vCPUs (AMD EPYC).", "optB88-vdW single point on a slab in our DFT code, with a search for lower electronic states, 2 runs (84 to 100 atoms): 37 to 73 s each on 16 vCPUs (AMD EPYC, Intel Xeon).", "RPBE single point on a slab in our DFT code, with a search for lower electronic states, 2 runs (84 to 100 atoms): 27 to 52 s each on 16 vCPUs (AMD EPYC, Intel Xeon).", "searches for saddles and their ends with a learned potential, and not DFT (100 atoms): 22 s on one shared H100.", "rev-vdW-DF2 force constants of an adsorbate by finite differences in our DFT code, 3 runs (100 atoms): 401 to 640 s each on 16 vCPUs (AMD EPYC)."]}